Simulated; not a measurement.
{"property": "core-level binding energies and their shifts (XPS)", "surface": "bare β-Si₃N₄(0001)", "species": "SiH4 (silane), adsorbed whole. 1 of its H is bonded to 1 Si of the surface.", "structure_from": "r²SCAN+rVV10 in our DFT code relaxed it, after a search with a learned potential. It's the lowest structure found in which the adsorbate stays whole, but the search also met a lower product of a reaction. In that functional it lies at -0.98 eV from the clean slab and the free adsorbate.", "series": ["Core levels after adsorption of the hydrides of Si, P, S and Cl on bare β-Si₃N₄(0001), changing the element", "Core levels after adsorption of the chlorosilanes on bare β-Si₃N₄(0001), changing the number of Cl", "Core levels after adsorption of the methylsilanes on bare β-Si₃N₄(0001), changing the number of methyl groups", "Core levels after adsorption of the dimethylaminosilanes on bare β-Si₃N₄(0001), changing the number of amino groups", "Core levels after adsorption of the compounds SiX4 on bare β-Si₃N₄(0001), changing the ligands", "Core levels after adsorption of the compounds MH4 on bare β-Si₃N₄(0001), changing the central atom M", "Core levels after adsorption of SiH4 on β-Si₃N₄(0001), changing how the surface is ended"], "slab": "The slab was cut from the bulk crystal, with five atomic planes. Its lowest layers are held at the bulk's places, and their cut bonds are capped with H. Its top was annealed with the learned potential PET-MAD-S 1.6, and r²SCAN+rVV10 then chose among several forms. Here its cell has 46 Si, 60 N and 22 H in all, on 1.50 nm², which makes 0.67 of the added species per nm². This is the cleaved face, whose threefold Si and twofold N atoms have states in the gap. The crystal's own narrow channels run straight through the slab, to its held back. The clean face is metastable, as a rearranged form of a slab of 123 atoms lies about 1.5 eV lower in r²SCAN+rVV10.", "definition": "A binding energy is the energy that takes one electron out of that atom's core shell, with the other electrons relaxed and the nuclei held, as in the main line of an X-ray photoelectron spectrum (XPS). It counts from the clean face's vacuum level, with the substrate's own lines held where they are on the clean face, as spectra are aligned in practice. A measured spectrum counts from the sample's Fermi level, and so lies several eV lower, so it's the distances between the lines here, the substrate's included, that compare with one. A shift is this line less the other, so that a positive one is a higher binding energy. Its initial-state part is the change in the depth of the shell's Kohn–Sham level without a hole, and its final-state part is the rest, which is negative where the hole is better screened. Satellites, multiplets and vibrations are left out.", "method": "Plane-wave PAW DFT in VASP 6.6.1, in r²SCAN, HSE06 and PBEsol, all on that one structure, with a cutoff of 450 eV, real-space projectors, Gaussian smearing of 0.05 eV, the Γ point, and the Coulomb kernel cut off across the vacuum. The PAW files are Si_GW, N_GW and H. Each energy is the difference of two self-consistent total energies, with and without the hole (ΔSCF). The hole is spherical and has no spin, and the rest of the core is frozen. The runs have no spin. The electron leaves the slab. Our own classical correction turns the thin slab, with a hole in every cell, into a thick solid with one hole. It treats the hole as a charge in a layered dielectric (after Komsa and Pasquarello, Phys. Rev. Lett. 110, 095505, 2013), whose permittivity is the slab's own answer to a field in r²SCAN. With a hole the bands' fillings are held, with few or no empty bands, so VASP's warnings of too few bands and of their order are expected. The energy is minimised until a step gains under 3 meV, or for at most 16 steps (twice, if those still gain over 30), in PBEsol from the ground state's orbitals, and then in each other functional from the last one's. That aims at the state which grows out of the ground state, though where the hole pulls an empty level down, electrons can drift into it. Charges are Bader's, from critic2, and count the hole's own. They're only a rough guide to a shift, since a hole makes its atom's basin swell, and the border between two atoms of one element moves easily. So a species' gain of Bader electrons overstates what the hole draws from the slab, most of all where its atom is bonded to the surface. A bond here is a distance within about 0.4 Å of the sum of two covalent radii.", "scale": "The calculation gives only differences, so each functional is made to match one measured line of each element, which no shift depends on: Si 2p3/2 at 107.1 eV in SiH4 gas (our estimate from the 107.3 eV that Ozaki et al., 2016 give for Si 2p, which we take for the doublet's centre); N 1s at 405.52 eV in NH3 gas (as given by Jana and Herbert, 2023).", "known_errors": "Our lab check was on OH, water and small molecules on oxides, half of them on TiO₂. r²SCAN missed 14 measured shifts between two lines of one element in one sample by 0.30 eV on average, or 11% of their mean size (HSE06 by 0.31 eV and PBEsol by 0.29 eV), and by 1.1 at most, and had the right sign in 14 of the 14 of 0.2 eV or more. It missed 4 distances between lines of unlike elements by 0.34 eV on average, or 0.16% (HSE06 by 0.26 eV and PBEsol by 0.53 eV), and by 0.5 at most. That met our own marks. It had no case like this one, with such a species on this sort of substrate, so these values' errors may be larger. On the molecules by which we chose the PAW files, r²SCAN's shifts differed on average from those of all-electron PySCF, whose whole core relaxes, by 0.18 eV for Si (7%; 6 molecules; 0.11 eV in the final-state part alone) and 0.04 eV for N (1%; 8 molecules; 0.02 eV in the final-state part alone). In tests on a few insulators and semiconductors, a line moved by 0.03 eV on average and 0.16 at most with the holes twice as far apart, at the same coverage (21 holes, in PBEsol); by 0.03 eV on average and 0.10 at most with a thicker slab (9 holes, in PBEsol); by 0.01 eV on average and 0.08 at most with a finer k-mesh (15 holes, in PBEsol); by 0.03 eV on average and 0.13 at most with a cutoff of 600 eV and exact projectors (9 holes, in r²SCAN). Between our thin slabs of one compound, the distance of the substrate's own lines from each other varies by up to about 0.4 eV (0.7 in SrTiO₃). No shift of a surface species from a free molecule was checked against measurements, and such a one also has the error of the face's vacuum level. The lines are for this coverage, and include the field of the species in the other cells. In three PBEsol tests outside metals, a quarter of the coverage moved a line by 0.14 to 0.37 eV, or 14 to 27% of the species' change to the vacuum level. A line also depends on its structure: bonds 0.02 Å shorter moved one molecule's Hf 4f by 0.22 eV.", "substrate": {"about": "Its own lines are of a hole on one atom near the clean slab's middle, which is only 3 Å under its outermost atoms, moved by their initial-state shifts to the mean of that element's atoms there.", "binding_energy_eV": {"Si 2p3/2": {"r²SCAN": 106.81, "HSE06": 106.81, "PBEsol": 106.73}, "N 1s": {"r²SCAN": 402.64, "HSE06": 402.66, "PBEsol": 402.81}}, "standard_deviation_of_those_atoms'_levels_in_r²SCAN_eV": {"Si": 0.15, "N": 0.25}, "electronic_permittivity_in_the_slab's_middle_in_r²SCAN": 4.3, "change_of_the_vacuum_level_from_the_clean_face's_in_r²SCAN_eV": -0.35}, "lines": [{"line": "Si 2p3/2", "atom": "Si1", "which_is": "Si in SiH4, bonded to 4 H", "atoms_like_it_with_itself": 1, "bond_lengths_ang": {"H": [1.46, 1.48, 1.48, 1.58]}, "height_over_the_clean_face's_outermost_heavy_atom_ang": 1.8, "binding_energy_eV": {"r²SCAN": 106.73, "HSE06": 106.89, "PBEsol": 106.6}, "shifts": [{"from": "the substrate's own line", "eV": {"r²SCAN": -0.08, "HSE06": 0.08, "PBEsol": -0.12}, "initial-state_part_in_r²SCAN_eV": -0.1, "final-state_part_in_r²SCAN_eV": 0.02}, {"from": "free SiH4's Si bonded to 4 H", "eV": {"r²SCAN": -0.37, "HSE06": -0.21, "PBEsol": -0.5}, "initial-state_part_in_r²SCAN_eV": 1.62, "final-state_part_in_r²SCAN_eV": -1.99}], "in_r²SCAN": {"bader_charge_without_and_with_the_hole_e": [2.58, 1.66], "species'_gain_of_bader_electrons_with_the_hole": 0.37, "correction_for_the_hole's_images_already_included_eV": 2.07}}, {"line": "Si 2p3/2", "atom": "Si2", "which_is": "surface Si bonded to 3 N and H", "atoms_like_it_with_itself": 1, "bond_lengths_ang": {"N": [1.61, 1.72, 1.78], "H": [1.64]}, "height_over_the_clean_face's_outermost_heavy_atom_ang": -0.3, "binding_energy_eV": {"r²SCAN": 106.92, "HSE06": 107.0, "PBEsol": 106.82}, "shifts": [{"from": "the substrate's own line", "eV": {"r²SCAN": 0.11, "HSE06": 0.19, "PBEsol": 0.09}, "initial-state_part_in_r²SCAN_eV": 0.2, "final-state_part_in_r²SCAN_eV": -0.09}], "in_r²SCAN": {"bader_charge_without_and_with_the_hole_e": [2.96, 2.73], "correction_for_the_hole's_images_already_included_eV": 1.86}}], "agreement_of_the_functionals": {"shifts_whose_sign_they_agree_on": 1, "shifts_whose_sign_they_disagree_on": 0, "other_shifts_within_0.1_eV_of_zero_in_one_or_more": 2, "their_mean_span": "0.20 eV, or 108% of the shifts' mean size"}, "clean_face's_top_atoms'_binding_energies_in_r²SCAN_eV": ["Si bonded to 3 N, 0.5 Å deep: 107.24", "Si bonded to 4 N, 1.6 Å deep: 106.64"], "structure": {"about": "In Å, with z along the outward normal. The atoms with lines are numbered, and the rest of the species and the slab's nearest atoms follow.", "cell_ang": [[13.158, 0.0, 0.0], [-6.579, 11.395, 0.0], [0.0, 0.0, 20.0]], "atoms": ["Si1 0.00 0.00 0.00", "Si2 -1.72 1.57 -2.15", "H 0.33 1.21 0.79", "H -0.91 -0.87 0.77", "H 1.18 -0.66 -0.57", "H -1.06 0.66 -0.96", "N -3.32 1.67 -2.04", "N -1.07 0.75 -3.53", "N -0.90 3.12 -1.82", "N -0.89 -1.65 -2.04", "N 1.53 1.71 -2.03", "Si -1.60 1.53 -4.98", "Si -4.24 1.74 -3.43", "N 1.30 -0.68 -3.48", "Si 0.76 3.10 -2.28", "N 3.25 -2.09 -2.03", "Si -0.41 -0.86 -3.47", "Si -1.70 4.57 -2.29", "N -3.32 1.68 -4.96", "N -0.89 3.12 -4.96", "Si 2.00 0.90 -3.44", "N -2.85 4.45 -3.53", "Si 2.32 -2.07 -3.44"]}, "run_times": ["the ground state of a slab in VASP, in PBEsol and then r²SCAN and then HSE06, with its answer to a field (128 atoms): 1,205 s on 16 vCPUs (AMD EPYC).", "a core hole of a slab in VASP, in PBEsol and then r²SCAN and then HSE06, 2 runs (128 atoms): 553 to 609 s each on 16 vCPUs (AMD EPYC)."]}